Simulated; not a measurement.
{"formula": "MgSiO3", "space_group": "P2_1/c", "property": "point defect", "of": {"defect": "Al on Mg's site", "site": ["Mg", "4e", 0.2489, 0.6536, 0.4652]}, "method": {"name": "HSE06 supercell at one k-point, with the atoms relaxed from where r²SCAN left them after a search in PBEsol, and corrected for its size, with r²SCAN's changes of energy in a larger supercell of 160 atoms", "program": "VASP 6.6.1, with our DFT code for the band gap and the permittivities, and pydefect 0.10.1 for the correction", "known_error": "Twenty donors' levels were 0.13 eV from measured ones on average, but the eight deeper than 0.1 eV were 0.3 off and the worst 1.2; those tests had no larger supercell and no relaxation in the hybrid."}, "notes": ["Only the nearest neighbours are listed, so longer bonds may be left out. An element's sites are numbered in the order in which the structure lists them.", "The remaining notes are on the crystal's structure and ground state.", "The gap in r²SCAN is typically 20 to 30% too narrow, by our tests."], "caution": "Some of these results are doubtful; see the notes after them.", "structure": {"cell": {"a": 9.375, "b": 8.81, "c": 5.166, "beta": 103.28}, "sites": [["Mg", "4e", 0.2441, 0.0127, 0.4573], ["Mg", "4e", 0.2489, 0.6536, 0.4652], ["Si", "4e", 0.0536, 0.1629, 0.825], ["Si", "4e", 0.4567, 0.159, 0.2527], ["O", "4e", 0.1057, 0.193, 0.1543], ["O", "4e", 0.1239, 0.6604, 0.7474], ["O", "4e", 0.1344, 0.0176, 0.7447], ["O", "4e", 0.3665, 0.6604, 0.1797], ["O", "4e", 0.3769, 0.5009, 0.6979], ["O", "4e", 0.3938, 0.2185, 0.5115]], "relaxed_in": "r²SCAN", "starting_structure": "a measured one from the Crystallography Open Database"}, "values": {"host_band_gap_eV": 6.73, "stable_charges": null, "transition_levels": [{"charges": "+1/-1", "above_valence_band_eV": null, "below_conduction_band_eV": null}]}, "ground_state": {"method": "r²SCAN", "program": "our DFT code", "energy_above_hull_meV_per_atom": 0, "magnetic_order": "none"}, "notes_on_the_results": {"notes": ["Charges from +1 to −1 were calculated, in a supercell of 80 atoms whose images lie 9.6 Å apart. There, at one mean-value k-point, away from Γ, VASP relaxed 41 defect structures with PBEsol, and then, with r²SCAN, the best at each charge that the defect held. A relaxation stops, often at its first step in the second functional, once it is predicted to gain under 4 meV more in the first or 8 meV in the second, and that gain is counted. One that runs out of steps may have up to 50 meV left. The size correction (after Kumagai and Oba) uses a static permittivity of 6.0 to 7.5 by axis. Each of two sites of Mg had its own search through the charges. The numbers here are for the site Mg2, on which the defect costs least in r²SCAN, to within 0.05 eV, at a charge of 0.", "VASP then relaxed the perfect cell and four of the defect's structures in HSE06, on the same lattice. The perfect cell's atoms moved by up to 0.01 Å, which gained 0.02 eV, and the defect's structures were given the same moves beforehand. The valence-band top is the perfect cell's highest level, moved by r²SCAN's step from its k-point to the true top. The gap of 6.73 eV is HSE06's by our DFT code on r²SCAN's structure, plus the 0.01 eV by which relaxing widened it at the cell's k-point.", "With r²SCAN, VASP also relaxed the states that are stable or nearly so in a larger supercell, of 160 atoms whose images lie 12.3 Å apart, and corrected them likewise. That changed their energies by −0.03 eV at +1, −0.03 eV at 0 and +0.05 eV at −1. HSE06 wasn't run in that cell, and its energies at those charges are given the same changes.", "As the Fermi level rises through the gap, the defect's charge seems to go from +1 to −1. (+1/−1) isn't settled: at a charge of 0, the study in r²SCAN, with self-interaction taken out, traps its electron, and the hybrid binds it less than that study does, and by under 0.6 eV if at all, starting from a structure from that study. Whatever that state's energy, the charges +1 and −1 cross 5.97 eV above the valence-band top and 0.76 eV below the conduction-band bottom, so the donor level is at least that deep. The charge of −1 may not be stable at all, since the state at a charge of 0 may lie lower.", "Counting from the valence-band top, the study from r²SCAN's energies, in HSE06's gap of 6.72 eV on r²SCAN's structure, has (+1/0) at 5.75 eV; (0/−1) unsettled at 6.24 eV. That study's energy at a charge of 0 isn't plain r²SCAN's, whose self-interaction tends to spread a carrier. The trapped electron's energy is taken from its orbital, as calculated in the same structure without that carrier. Not all of that study's levels are settled.", "At a charge of +1, it has 6 O at 1.88 to 2.06 Å, where Mg had 6 O at 2.01 to 2.18 Å. At a charge of −1, it has 6 O at 1.88 to 2.12 Å, where Mg had 6 O at 2.01 to 2.18 Å, and 2 Si atoms have moved 0.7 Å off their sites.", "The defect's own relaxation in HSE06 gained 0.01 eV at +1 and 0.04 eV at −1. With self-interaction taken out, the study in r²SCAN traps an electron 0.98 eV from the conduction-band bottom, at a charge of 0. Methods can differ by half an eV or more on such a carrier, even on one structure.", "At a charge of −1 the extra electrons spread widely from each of the search's usual starting structures that settled in PBEsol, whose conduction band lies too low. So four distorted starting structures were relaxed again at a k-point where that band lies 0.60 eV higher. The lowest structure that kept those electrons localised was relaxed in r²SCAN at the usual k-point, and kept them there too.", "The levels on the other site are only for information, and are from r²SCAN's energies in the first supercell, counted from HSE06's valence-band top. On Mg1 it costs 0.50 eV more in mid-gap, and has (+1/0) at 5.60 eV; (0/−1) unsettled at 6.47 eV.", "These further numbers aren't settled. A state at a charge of 0 isn't counted, since a carrier is bound less than in r²SCAN with its self-interaction taken out. If it is counted, then by HSE06's own states, at +1, 0 and −1, the metastable (+1/0) lies 0.09 eV below the conduction-band bottom.", "HSE06 often makes so wide a gap too narrow, by a few tenths of an eV or, in the widest, by over 2 eV, so levels may lie further from one edge or both than is given, and one just inside the true gap may be missed."]}, "run_times": {"this_property": ["Our DFT code, r²SCAN single point (40 atoms, 24 k-points): 24 s on 4 vCPUs (Intel Xeon 6975P-C).", "Our DFT code, HSE06 single point with band energies (40 atoms, 16 k-points, bands at 4 k-points): 3.5 min on 16 vCPUs (AMD EPYC).", "Our DFT code, r²SCAN single point with band energies (40 atoms, 54 k-points, bands at 4 k-points): 43 s on 4 vCPUs (AMD EPYC 7R13).", "Our DFT code, r²SCAN DFPT Γ-point phonons, permittivity and Born charges with their ground state (40 atoms, 24 k-points, further k-points of its own for the field's response): 2.1 min on 16 vCPUs (AMD EPYC).", "pydefect, finite-size charge corrections, 54 runs: 1 to 3 s each on 4 vCPUs (AMD EPYC), summing to 2.2 min.", "Its runs, timed or not, include those on the perfect crystal, and the semilocal search for the defect's structures."]}}